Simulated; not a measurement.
{"property": "adsorption energy", "adsorbate": "ZnEt2", "adsorbate_name": "diethylzinc", "adsorbate_formula": "C4H10Zn", "surface": "bare β-Ga₂O₃(010)", "series": ["Adsorption of compounds of Zn on bare β-Ga₂O₃(010), changing the ligands", "Adsorption of ZnEt2 on bare oxides, changing the oxide", "Adsorption of ZnEt2 on β-Ga₂O₃(010), changing how the surface is ended"], "definition": "The energy of the slab with one adsorbate, less those of the relaxed clean slab and the free adsorbate, so that a negative one means binding. It has no zero-point, thermal or spin–orbit term.", "method": "Plane-wave PAW DFT, with a dipole correction and Gaussian smearing of 0.01 eV, extrapolated to none. r²SCAN+rVV10 relaxed the slabs at a cutoff of 570 eV with the Γ point. rev-vdW-DF2, RPBE-D3, HSE06-D3 and ωB97M-V are self-consistent single points on those structures, at 510 eV (570 for ωB97M-V). D3 is the dftd3 library's, with zero damping for RPBE and Becke–Johnson damping for HSE06. The free adsorbate is in a box, at Γ, relaxed from a conformer that the learned potential OrbMol chose. The DFT code's cutoffs are the middle of a smooth edge, and its single points have its search for lower electronic states. The slab's runs have no spin, and that with the adsorbate was tested for a magnetic state.", "slab": "The slab was cut from the bulk crystal, with 6 planes, of which the lowest 2 are held. Its back is bare and relaxed. Its cell has 48 Ga and 72 O, and one adsorbate on one side, which is 0.73 per nm².", "search": "The learned potential PET-MAD with D3 and another learned potential proposed poses from 240 starts and 48 further moves. DFT took a few steps in 13 trials, and went on to relax 4. The search was for the whole molecule, and didn't look for its reactions, whose products may lie much lower. Starts were put in contact, so a barrier may lie between the gas and a structure here.", "known_errors": "Against 25 measured energies of small molecules on bare MgO, TiO₂ and ZnO, r²SCAN+rVV10 passed our check. It missed them by 0.12 eV on average (20% of their mean), always binding too strongly, and changes between like cases by 0.08 eV (23%). The other methods' errors in the energies were 9% in rev-vdW-DF2, 17% in RPBE-D3, 24% in HSE06-D3 and 19% in ωB97M-V. None of those adsorbates had Zn, so this case counts as unchecked. In 76 adsorptions of molecules on silicon and, less often, its oxide and nitride, mostly weak ones, the mean differences from our values corrected to CCSD(T) were 8% (0.05 eV) for r²SCAN+rVV10, 10% for rev-vdW-DF2, 12% for ωB97M-V, 15% for RPBE-D3 and 17% for HSE06-D3. In 70 random cases, two searches that were at least as thorough as this one differed by over 0.05 eV in five (by up to 1.2 eV, or about 50%), and in a sixth only one of them found a minimum with the molecule whole. So a lower structure is missed in a few per cent or more. In 25 cases, 1.3 to 2 times the area moved the energy by 0.02 eV on average (1%), and 0.19 at most. In 27 cases on nine crystalline faces, a slab half as thick again moved it by 0.01 eV on average (1%) and 0.08 at most, but on rutile TiO₂(110) the thickness moved it by up to 0.3 eV (12%).", "notes": ["The energies here count from a higher, metastable form."], "adsorption_energy_eV": {"r²SCAN+rVV10": -2.46, "rev-vdW-DF2": -1.78, "RPBE-D3": -1.53, "HSE06-D3": -2.42, "ωB97M-V": -2.37}, "agreement": "The 5 functionals agree on the sign. They span 0.93 eV, or 38% of r²SCAN+rVV10's value.", "lower_product_from_another_start": {"about": "So in r²SCAN+rVV10 the whole adsorbate is at best metastable. The barrier to this wasn't calculated and may be high, and other products may lie lower.", "binding": "It is split into C2H5Zn (bonded to the surface's Ga and O) and C2H5 (bonded to the surface's Ga). Within the adsorbate 1 Zn–C bond opened. Within the slab 1 Ga–O bond opened.", "energy_from_the_same_zero_eV": {"r²SCAN+rVV10": -3.35, "rev-vdW-DF2": -2.74, "RPBE-D3": -2.53, "HSE06-D3": -3.27, "ωB97M-V": -3.28}}, "log10_of_the_desorption_rate_per_s": {"about": "Only an estimate, which takes the binding energy for the barrier. Its prefactor of 1e16 per second is assumed, and could be off by two or three powers of ten. Each 0.1 eV of error in the energy is about another, and r²SCAN+rVV10 mostly binds too strongly, so the true rate is probably higher, and may lie outside the range. A reaction may come first.", "150 °C": {"r²SCAN+rVV10": -13, "range_over_the_functionals": [-13, -2]}, "300 °C": {"r²SCAN+rVV10": -6, "range_over_the_functionals": [-6, 3]}}, "in_r²SCAN+rVV10": {"geometry": {"about": "A bond here is a distance within 0.4 Å of the sum of two covalent radii, or 0.3 Å with H.", "binding": "Its Zn is bonded to 2 Ga and 2 O of the surface; 2 of its C are each bonded to 1 Ga of the surface.", "bonds_to_the_surface": {"adsorbate Zn (which had bonds to 2 C) to surface Ga (which had bonds to 3 O)": {"ang": [2.4, 2.46], "bond_index_ICOBI": [0.11, 0.06]}, "adsorbate Zn (which had bonds to 2 C) to surface O (which had bonds to 2 Ga)": {"ang": [1.96, 2.14], "bond_index_ICOBI": [0.2, 0.12]}, "adsorbate C (which had bonds to 1 C, 2 H and 1 Zn) to surface Ga (which had bonds to 3 O)": {"ang": [2.08, 2.25], "bond_index_ICOBI": [0.69, 0.5]}}, "height_of_its_lowest_Zn_over_the_outermost_O_ang": 1.15, "its_most_changed_bonds_free_and_adsorbed_ang": {"Zn–C": [[1.93, 2.242], [1.93, 2.073]], "C–H": [[1.096, 1.12], [1.096, 1.102], [1.094, 1.09], [1.096, 1.099]]}, "angles_free_and_adsorbed_deg": {"at its bonded Zn": [[179.8], [138.9]]}, "largest_move_in_the_slab_but_for_H_ang": {"Ga": 0.55}, "shortest_distance_to_its_periodic_images_ang": 5.6}, "parts_of_the_energy_eV": {"straining_the_slab": 1.3, "straining_the_adsorbate": 1.99, "between_its_periodic_images_without_the_slab": 0.0, "joining_the_two_in_those_shapes": -5.75}, "rVV10's_term_within_the_whole_eV": -0.5, "bader_charges_e": {"net_on_the_adsorbate's_atoms": 0.36, "at_its_closest_bonds_before_and_after": {"adsorbate Zn (which had bonds to 2 C)": [0.78, 1.12], "surface O (which had bonds to 2 Ga)": [-1.24, -1.29], "adsorbate C (which had bonds to 1 C, 2 H and 1 Zn)": [-0.31, -0.44], "surface Ga (which had bonds to 3 O)": [1.85, 1.8]}}, "dipole_of_the_free_adsorbate_debye": 0.04, "shift_of_the_vacuum_level_on_adsorption_eV": -0.95, "structure": {"about": "In Å, from the slab's nearest atom, with z along the outward normal.", "cell_ang": [[11.595, 0.0, 0.0], [-2.913, 11.854, 0.0], [0.0, 0.0, 32.0]], "adsorbate": ["Zn 0.19 -1.60 1.12", "C -2.47 -0.38 2.77", "C -1.92 -1.48 1.85", "H -3.38 0.04 2.35", "H -2.70 -0.77 3.76", "H -1.75 0.44 2.89", "H -2.64 -2.28 1.68", "H -1.17 -2.07 2.43", "C 2.07 -3.15 2.92", "C 2.08 -2.05 1.85", "H 2.27 -4.13 2.48", "H 2.83 -2.98 3.68", "H 1.10 -3.22 3.43", "H 1.99 -1.05 2.30", "H 3.08 -1.99 1.41"], "nearest_atoms_of_the_slab": ["O 0.00 0.00 0.00", "Ga -1.75 -0.65 -0.05", "O -0.08 -3.44 0.07", "Ga 1.67 -3.01 -0.14", "O -2.80 -4.07 0.00", "O -3.09 0.55 -0.14", "O 3.05 -4.14 -0.09", "Ga 4.29 -0.29 -0.42", "O 2.73 0.51 -0.01", "Ga -4.36 -3.27 -0.43", "O 1.57 -1.81 -1.57", "O 4.21 -1.71 -1.58", "Ga 1.17 0.09 -1.47", "O -1.64 -1.74 -1.55", "O -5.70 0.21 -0.02", "O 5.63 -3.76 -0.02", "Ga 2.88 -5.94 -0.46", "Ga -1.22 -3.62 -1.42", "Ga 4.49 -3.68 -1.49", "Ga -2.93 2.35 -0.47", "O -4.28 -1.85 -1.59"]}}, "orbital_levels_from_the_vacuum_eV": {"about": "A thin slab's edges differ from a thick crystal's, and may be those of either face. An empty level within 1.2 eV of the vacuum is left out.", "r²SCAN+rVV10": {"clean_slab_over_the_whole_zone": {"highest_filled": -6.41, "lowest_empty": -4.49}, "free_adsorbate": {"highest_filled": -5.64}, "with_the_adsorbate_on_the_mesh": {"highest_filled": -5.46, "lowest_empty": -3.49, "shares_of_those_on_the_adsorbate": [0.0, 0.03]}}, "HSE06": {"clean_slab_over_the_whole_zone": {"highest_filled": -7.19, "lowest_empty": -4.08}, "free_adsorbate": {"highest_filled": -6.17}, "with_the_adsorbate_on_the_mesh": {"highest_filled": -6.27, "lowest_empty": -3.11, "shares_of_those_on_the_adsorbate": [0.0, 0.03]}}}, "runs_below": "They are those on the slab with its adsorbate, and any that ran out of memory. The references' had like inputs, and are left out with their warnings. The first steps were stopped after six on purpose, which the DFT code can call a failure.", "run_times": ["run in the DFT code that needed more memory, 3 runs: 34 to 173 s each on 8 vCPUs (AMD EPYC, Intel Xeon).", "relaxations with a learned potential, and not DFT (135 atoms): 66 s on one shared H100.", "search for poses with the learned potential PET-MAD-S 1.6.0 and D3 (135 atoms): 1,215 s on 16 vCPUs (Intel Xeon).", "r²SCAN+rVV10 first steps from several poses in the DFT code, 4 runs (135 atoms): 386 to 597 s each on 8 vCPUs (AMD EPYC, Intel Xeon).", "r²SCAN+rVV10 relaxation, 4 runs (135 atoms): 242 to 998 s each on 8 vCPUs (AMD EPYC, Intel Xeon).", "r²SCAN+rVV10 single point, 2 runs (135 atoms): 118 to 191 s each on 16 vCPUs (AMD EPYC).", "rev-vdW-DF2 and RPBE single points, 2 runs (135 atoms): 69 to 78 s each on 8 vCPUs (AMD EPYC).", "HSE06 single point, 2 runs (135 atoms): 21 s each on one H200.", "ωB97M-V single point, 2 runs (135 atoms): 25 to 29 s each on one H200."]}